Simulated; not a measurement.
{"formula": "MgHfPdIn", "space_group": "F-43m", "property": "plasma frequency and Fermi velocity", "method": {"name": "r²SCAN", "program": "The DFT code and BoltzTraP2 26.3.1", "known_error": "In our tests on 28 metals, its plasma frequencies missed the measured ones by 13% in the median and were mostly too high, most of all in the magnets Fe and FeSn, at 1.7 and 2.6 times the measured."}, "notes": ["BoltzTraP2 interpolated the bands from 104 irreducible k-points. The sums over the Fermi surface are at 300 K, without spin–orbit coupling. The plasma frequency is Drude's, unscreened. All electrons are taken to have one mean free path λ, which isn't calculated. Correlations that make electrons heavier are left out."], "values": {"plasma_frequency_eV": 5.09, "rms_fermi_velocity_1e5_m_per_s": 7.29, "resistivity_times_mean_free_path_1e-16_ohm_m2": 14.0}, "structure": {"cell": {"a": 6.724}, "sites": [["Mg", "4a", 0, 0, 0], ["Hf", "4b", 0.5, 0.5, 0.5], ["Pd", "4c", 0.25, 0.25, 0.25], ["In", "4d", 0.75, 0.75, 0.75]], "relaxed_in": "r²SCAN", "starting_structure": "a calculated one from the Alexandria database"}, "ground_state": {"method": "r²SCAN", "program": "dft", "energy_above_hull_meV_per_atom": 102, "magnetic_order": "none"}, "notes_on_the_results": {"notes": ["On their own k-mesh, these sums have 0.36 states per eV and atom at the Fermi level."]}, "run_times": {"this_property": ["r²SCAN single point with band energies, 3 runs (4 atoms, 8×8×8 k-mesh): from 12 s (bands at 45 k-points) to 23 s (bands at 320 k-points) on 4 vCPUs (Intel Xeon), summing to 52 s.", "BoltzTraP2, band interpolation and Boltzmann transport, 2 runs (4 atoms, 3 bands): 8 s (45 irreducible k-points) and 8 s (104 irreducible k-points) on 4 vCPUs (Intel Xeon).", "Together these used 4.5 vCPU-minutes."]}}